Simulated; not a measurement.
{"formula": "Ba5Ga2As6", "space_group": "Pbam", "property": "electric field gradients and quadrupole couplings", "method": {"name": "r²SCAN+rVV10", "program": "dft", "known_error": "In our tests on 74 crystals, 83 quadrupole couplings of various elements lay typically 10% from the measured ones, and within 25% four times in five, though small ones can be far off."}, "notes": ["The gradients are for atoms at rest. Vzz is the tensor's principal value of largest size. A coupling is the size of eQVzz/h, for the isotope's tabulated quadrupole moment Q (Stone, IAEA, INDC(NDS)-0833, 2021). A site's number counts its element's sites in the structure's order."], "caution": "Some of these results are doubtful; see the notes after them.", "values": {"sites": {"Ba1": {"Vzz_1e21_V_per_m2": -6.78, "asymmetry": 0.01, "isotope": "137Ba", "quadrupole_coupling_size_MHz": 38.7, "highest_NQR_line_MHz": 19.3}, "Ba2": {"Vzz_1e21_V_per_m2": -7.8, "asymmetry": 0.06, "isotope": "137Ba", "quadrupole_coupling_size_MHz": 44.5, "highest_NQR_line_MHz": 22.3}, "Ba3": {"Vzz_1e21_V_per_m2": 9.16, "asymmetry": 0.44, "isotope": "137Ba", "quadrupole_coupling_size_MHz": 52.3, "highest_NQR_line_MHz": 27.0}, "Ga": {"Vzz_1e21_V_per_m2": 7.91, "asymmetry": 0.14, "isotope": "69Ga", "quadrupole_coupling_size_MHz": 32.7, "highest_NQR_line_MHz": 16.4}, "As1": {"Vzz_1e21_V_per_m2": -23.8, "asymmetry": 0.61, "Vzz_axis": "along a", "isotope": "75As", "quadrupole_coupling_size_MHz": 179, "highest_NQR_line_MHz": 94.7}, "As2": {"Vzz_1e21_V_per_m2": 28.1, "asymmetry": 0.76, "Vzz_axis": "at 12° to its shortest bond (to As)", "isotope": "75As", "quadrupole_coupling_size_MHz": 211, "highest_NQR_line_MHz": 115}, "As3": {"Vzz_1e21_V_per_m2": 18.3, "asymmetry": 0.42, "Vzz_axis": "towards a neighbouring Ga", "isotope": "75As", "quadrupole_coupling_size_MHz": 138, "highest_NQR_line_MHz": 71.0}}}, "structure": {"cell": {"a": 12.716, "b": 14.354, "c": 4.387}, "sites": [["Ba", "2a", 0, 0, 0], ["Ba", "4g", 0.0821, 0.2577, 0], ["Ba", "4g", 0.1739, 0.5141, 0], ["Ga", "4h", 0.1832, 0.7088, 0.5], ["As", "4g", 0.1643, 0.8041, 0], ["As", "4h", 0.0045, 0.4136, 0.5], ["As", "4h", 0.161, 0.1029, 0.5]], "relaxed_in": "r²SCAN+rVV10", "starting_structure": "a calculated one from the Alexandria database"}, "ground_state": {"method": "r²SCAN+rVV10", "program": "dft", "energy_above_hull_meV_per_atom": 57, "magnetic_order": "none"}, "notes_on_the_results": {"notes": ["By Löwdin's projections, As1's p orbital along the axis of Vzz holds 1.47 electrons, and the two across it 1.15 each on average; As2's p orbital along the axis of Vzz holds 0.94 electrons, and the two across it 1.37 each on average; As3's p orbital along the axis of Vzz holds 1.13 electrons, and the two across it 1.39 each on average. These counts move charge from anions to cations, so they compare only between sites with like neighbours, and to about 0.03 electron. In our tests such counts followed large changes of a gradient, but not always those of about 10%.", "At Ba1, Ba2, Ba3 and Ga, a coarser mesh of k-points may change the gradient by up to a quarter, or by 0.04 × 10²¹ V/m² where it is small.", "The remaining notes are on the crystal's structure and ground state.", "The ground state's bands, in r²SCAN+rVV10, touch or overlap only slightly, and that functional can close a real gap."]}, "run_times": {"this_property": ["r²SCAN+rVV10 single point with electric field gradients, 2 runs (26 atoms): 31 s (84 k-points) and 40 s (120 k-points) on 16 vCPUs (AMD EPYC).", "r²SCAN+rVV10 single point (26 atoms, 126 k-points): 61 s on 16 vCPUs (AMD EPYC).", "Together these used 35 vCPU-minutes."]}}